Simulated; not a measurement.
{"material": "amorphous GaInO₃ on SiGe₃", "family": "amorphous insulators on silicon, germanium and other cubic channels", "design": {"channel": "SiGe3", "host": "Ga", "guest": "In", "share": 0.5, "nitrogen": 0}, "what": "one periodic stack of amorphous GaInO₃ and SiGe₃(001), with two interfaces", "formula": "Ga29In29Ge64O103Si24", "method": "A stack is periodic, with two abrupt interfaces on SiGe₃(001), and has no native oxide, interlayer, hydrogen or fixed charge. The insulator has just enough extra anions to take the electrons of the faces' cut bonds. The channel is an unstrained, ordered cell of eight atoms, and not a random alloy. The insulator was melted and quenched between the faces by the learned potential PET-MAD, with every mass set to 25 u, under restraints that keep the channel whole, its back bonds free of anions, the anions apart and the film unpolarised. Then r²SCAN relaxed it for up to about eight steps at one k-point, with the channel's inner planes held, and lined up the two sides by the potentials at their atoms. The insulator's edges are medians over 6 cells of the glass alone, which PET-MAD quenched and r²SCAN relaxed. They are from PBE0 with 1/ε∞ of exact exchange, in one snapshot of PET-MAD's zero-point and 300 K vibrations. The channel's edges are HSE06's at r²SCAN's lattice, with the valence edge raised as spin–orbit coupling raises r²SCAN's. The code is our DFT code, but for the channel's lattice and spin–orbit shift and the glass's ε∞, which are VASP's.", "check_against_measurements": {"summary": "This method failed its check, against internal photoemission from one group on 12 channels and photoemission from seven groups on silicon. Between channels, a change in the insulator's conduction edge over the channel's valence edge was 0.68 eV off (root mean square), where 0.5 was allowed and predicting no change gives 0.70. A change of insulator was 0.69 eV off for electrons, against 0.64, and 0.87 for holes, against 0.92. Without silica, both were about twice as far off as predicting no change. Against internal photoemission, the conduction edges of insulators other than silica lay 0.5 eV too low on silicon, on average, and 0.5 eV too high on germanium. Barriers for holes were 0.7 eV too high on average, and Al₂O₃'s and HfO₂'s on silicon 0.9 to 2.3 eV too high. Nine of the alloy channels weren't compared, SiGe among them. The channel's gap, which the barrier for electrons subtracts, is unchecked, as are the density, the permittivity and the bonds.", "properties": {}}, "caveats": ["The potential feels no long-range field, and it sets where the ions near the interface end up, and so the interface's dipole. Melting eight pairs again in r²SCAN moved their mean barriers by up to 0.7 eV, and the standard errors leave that out.", "A stack has a gap if r²SCAN gives it over 0.3 eV at its one k-point. The others are averaged in, and the mean is unsound if they are the majority.", "By our own rule, a cell is partly crystallised if its cations' strongest Bragg peak is over half a perfect crystal's. Glassy ones have 0.15 to 0.4 of it, and some lie between.", "The hybrid's gaps of these glasses can miss those of real films by about 2 eV either way. Silica's is 9.9 eV against a measured 8.9 (Afanas'ev and Stesmans, 2000)."], "this_stack": {"electron_barrier_ev": null, "hole_barrier_ev": null, "r2scan_gap_at_one_k_point_ev": 0.137}, "mean_of_all_stacks": {"electron_barrier_ev": null, "hole_barrier_ev": null, "percent_with_a_gap": 10.0}, "partly_crystallised": false, "strongest_bragg_peak_of_the_cations": 0.265, "mean_atom_of_the_channel_faces": {"bonds_to_insulator_anions": 2.125, "bonds_to_insulator_cations": 0.0, "bonds_along_the_face": 0.0, "share_with_under_four_bonds": 0.0}, "largest_force_left_ev_angstrom": 0.096, "quench_ps": 13.8, "structure_from_learned_potential": {"lattice_angstrom": [[11.229, 0.0, 0.0], [0.0, 11.229, 0.0], [0.0, 0.0, 33.094]], "sites_fractional": [["Ge", 0.9837, 0.9769, 0.4217], ["Ge", 0.2668, 0.2741, 0.4219], ["Ge", 0.0203, 0.513, 0.4252], ["Ge", 0.2328, 0.7242, 0.4256], ["Ge", 0.5205, 0.0055, 0.4217], ["Ge", 0.7251, 0.2207, 0.4231], ["Ge", 0.4879, 0.479, 0.426], ["Ge", 0.7664, 0.7702, 0.4246], ["Ge", 0.3725, 0.1201, 0.3828], ["Ge", 0.3774, 0.62, 0.3827], ["Ge", 0.8735, 0.1209, 0.3805], ["Ge", 0.8745, 0.6223, 0.3836], ["Si", 0.129, 0.3819, 0.3798], ["Si", 0.1282, 0.8688, 0.3821], ["Si", 0.6263, 0.3725, 0.3823], ["Si", 0.6329, 0.8764, 0.3787], ["Si", 0.248, 0.9966, 0.341], ["Si", 0.2515, 0.5019, 0.339], ["Si", 0.7514, 0.9993, 0.338], ["Si", 0.7495, 0.4979, 0.3414], ["Ge", 0.0016, 0.2524, 0.3407], ["Ge", 0.9997, 0.748, 0.3402], ["Ge", 0.4991, 0.2495, 0.3404], ["Ge", 0.5012, 0.7507, 0.3407], ["Ge", 0.1264, 0.1236, 0.2969], ["Ge", 0.3736, 0.3764, 0.2969], ["Ge", 0.1264, 0.6236, 0.2969], ["Ge", 0.3736, 0.8764, 0.2969], ["Ge", 0.6264, 0.1236, 0.2969], ["Ge", 0.8736, 0.3764, 0.2969], ["Ge", 0.6264, 0.6236, 0.2969], ["Ge", 0.8736, 0.8764, 0.2969], ["Ge", 0.0014, 0.9986, 0.2535], ["Ge", 0.2486, 0.2514, 0.2535], ["Ge", 0.0014, 0.4986, 0.2535], ["Ge", 0.2486, 0.7514, 0.2535], ["Ge", 0.5014, 0.9986, 0.2535], ["Ge", 0.7486, 0.2514, 0.2535], ["Ge", 0.5014, 0.4986, 0.2535], ["Ge", 0.7486, 0.7514, 0.2535], ["Ge", 0.3736, 0.1236, 0.2111], ["Ge", 0.3736, 0.6236, 0.2111], ["Ge", 0.8736, 0.1236, 0.2111], ["Ge", 0.8736, 0.6236, 0.2111], ["Si", 0.1264, 0.3764, 0.2111], ["Si", 0.1264, 0.8764, 0.2111], ["Si", 0.6264, 0.3764, 0.2111], ["Si", 0.6264, 0.8764, 0.2111], ["Si", 0.2486, 0.9986, 0.1697], ["Si", 0.2486, 0.4986, 0.1697], ["Si", 0.7486, 0.9986, 0.1697], ["Si", 0.7486, 0.4986, 0.1697], ["Ge", 0.0014, 0.2514, 0.1696], ["Ge", 0.0014, 0.7514, 0.1696], ["Ge", 0.5014, 0.2514, 0.1696], ["Ge", 0.5014, 0.7514, 0.1696], ["Ge", 0.1264, 0.1236, 0.1272], ["Ge", 0.3736, 0.3764, 0.1272], ["Ge", 0.1264, 0.6236, 0.1272], ["Ge", 0.3736, 0.8764, 0.1272], ["Ge", 0.6264, 0.1236, 0.1272], ["Ge", 0.8736, 0.3764, 0.1272], ["Ge", 0.6264, 0.6236, 0.1272], ["Ge", 0.8736, 0.8764, 0.1272], ["Ge", 0.0028, 0.0019, 0.0828], ["Ge", 0.2428, 0.258, 0.0821], ["Ge", 0.0024, 0.5037, 0.0811], ["Ge", 0.2535, 0.7493, 0.0829], ["Ge", 0.5007, 0.0025, 0.0811], ["Ge", 0.7424, 0.2568, 0.0836], ["Ge", 0.5011, 0.5013, 0.0831], ["Ge", 0.7492, 0.7511, 0.0814], ["Ge", 0.3754, 0.1396, 0.0406], ["Ge", 0.3607, 0.6076, 0.0392], ["Ge", 0.8684, 0.1305, 0.0427], ["Ge", 0.871, 0.6202, 0.0362], ["Si", 0.1281, 0.3888, 0.0355], ["Si", 0.1408, 0.8862, 0.0419], ["Si", 0.6383, 0.3948, 0.0399], ["Si", 0.6263, 0.8766, 0.0374], ["Si", 0.2633, 0.0087, 0.9993], ["Si", 0.2604, 0.4473, 0.979], ["Si", 0.7725, 0.9887, 0.0007], ["Si", 0.75, 0.5103, 0.9862], ["Ge", 0.9574, 0.2855, 0.9999], ["Ge", 0.9939, 0.7755, 0.0026], ["Ge", 0.4954, 0.2858, 0.9997], ["Ge", 0.5227, 0.7123, 0.0], ["O", 0.0407, 0.029, 0.4684], ["O", 0.3967, 0.3988, 0.7662], ["O", 0.0127, 0.7602, 0.947], ["In", 0.5181, 0.7025, 0.7518], ["In", 0.7608, 0.2347, 0.8229], ["O", 0.3066, 0.6488, 0.8809], ["O", 0.2336, 0.216, 0.6861], ["O", 0.0559, 0.8982, 0.7901], ["Ga", 0.7914, 0.6452, 0.5795], ["O", 0.9891, 0.3699, 0.747], ["In", 0.3592, 0.2349, 0.7366], ["In", 0.8745, 0.7309, 0.6772], ["O", 0.7461, 0.85, 0.655], ["O", 0.2166, 0.9471, 0.6339], ["In", 0.3416, 0.3096, 0.6371], ["O", 0.7208, 0.7136, 0.4703], ["Ga", 0.0076, 0.4523, 0.837], ["In", 0.8155, 0.9451, 0.603], ["O", 0.7566, 0.7832, 0.9116], ["Ga", 0.4, 0.5836, 0.9219], ["O", 0.9401, 0.5698, 0.7978], ["O", 0.2474, 0.8858, 0.9006], ["O", 0.0174, 0.7881, 0.5028], ["In", 0.2875, 0.0059, 0.5751], ["O", 0.6185, 0.1106, 0.8156], ["O", 0.154, 0.525, 0.8155], ["O", 0.2638, 0.579, 0.9544], ["O", 0.0859, 0.6978, 0.744], ["In", 0.9717, 0.946, 0.5256], ["In", 0.9341, 0.4288, 0.5267], ["O", 0.3513, 0.7259, 0.7281], ["O", 0.6801, 0.0627, 0.6142], ["O", 0.9888, 0.895, 0.5897], ["O", 0.7091, 0.0118, 0.7371], ["O", 0.294, 0.8198, 0.5557], ["In", 0.1065, 0.0666, 0.6758], ["In", 0.4284, 0.8974, 0.9204], ["In", 0.88, 0.6428, 0.8941], ["O", 0.5527, 0.6577, 0.6865], ["Ga", 0.2414, 0.4209, 0.7845], ["O", 0.7945, 0.1526, 0.678], ["O", 0.6392, 0.61, 0.989], ["In", 0.1591, 0.7154, 0.9101], ["Ga", 0.0073, 0.5435, 0.7455], ["O", 0.4619, 0.6182, 0.8058], ["Ga", 0.5645, 0.0537, 0.7655], ["O", 0.2172, 0.5866, 0.5662], ["O", 0.5323, 0.5271, 0.4732], ["O", 0.4864, 0.9849, 0.5661], ["O", 0.3644, 0.9298, 0.9773], ["O", 0.0974, 0.0917, 0.5433], ["O", 0.2793, 0.7587, 0.4755], ["O", 0.5074, 0.9228, 0.6795], ["O", 0.9131, 0.1242, 0.8005], ["In", 0.7404, 0.1815, 0.5206], ["O", 0.2007, 0.2548, 0.7736], ["Ga", 0.6468, 0.1346, 0.9239], ["O", 0.697, 0.6873, 0.7642], ["O", 0.1993, 0.361, 0.9466], ["O", 0.7694, 0.5264, 0.9354], ["O", 0.0038, 0.134, 0.7264], ["O", 0.5215, 0.5362, 0.8891], ["In", 0.6252, 0.9393, 0.8438], ["O", 0.0126, 0.8958, 0.6757], ["O", 0.13, 0.6152, 0.4438], ["In", 0.8853, 0.9094, 0.9233], ["O", 0.9518, 0.385, 0.655], ["In", 0.1588, 0.7091, 0.5246], ["Ga", 0.5757, 0.8418, 0.5654], ["In", 0.646, 0.4003, 0.5775], ["O", 0.754, 0.0339, 0.9533], ["O", 0.2805, 0.7095, 0.648], ["Ga", 0.7444, 0.8514, 0.766], ["Ga", 0.5935, 0.7921, 0.6579], ["O", 0.7722, 0.6057, 0.6343], ["O", 0.747, 0.2181, 0.8902], ["O", 0.1942, 0.942, 0.7214], ["Ga", 0.3829, 0.8653, 0.5018], ["O", 0.7366, 0.802, 0.5689], ["Ga", 0.161, 0.0061, 0.8784], ["In", 0.3299, 0.8615, 0.6837], ["O", 0.2014, 0.0673, 0.8279], ["O", 0.8751, 0.8315, 0.7335], ["O", 0.5816, 0.2372, 0.5507], ["In", 0.0959, 0.3491, 0.694], ["Ga", 0.0392, 0.8549, 0.7331], ["Ga", 0.6224, 0.6761, 0.8939], ["O", 0.2601, 0.1896, 0.5944], ["In", 0.7565, 0.5458, 0.802], ["O", 0.5479, 0.2018, 0.7256], ["O", 0.9373, 0.5812, 0.5635], ["O", 0.5149, 0.7974, 0.868], ["O", 0.6654, 0.4415, 0.6997], ["Ga", 0.8643, 0.2471, 0.6387], ["O", 0.7857, 0.2661, 0.4686], ["Ga", 0.5449, 0.5017, 0.6658], ["In", 0.3648, 0.6675, 0.5929], ["O", 0.4027, 0.4097, 0.9804], ["Ga", 0.8082, 0.472, 0.6676], ["O", 0.5167, 0.7612, 0.6095], ["O", 0.7962, 0.8993, 0.8192], ["Ga", 0.5475, 0.124, 0.5886], ["In", 0.1048, 0.7085, 0.808], ["In", 0.2866, 0.5761, 0.6929], ["In", 0.6146, 0.0878, 0.6744], ["Ga", 0.2125, 0.2319, 0.8422], ["O", 0.381, 0.3699, 0.4392], ["Ga", 0.9435, 0.9752, 0.8219], ["O", 0.5063, 0.7563, 0.5238], ["O", 0.7729, 0.2551, 0.758], ["O", 0.9793, 0.2384, 0.9472], ["O", 0.5596, 0.0143, 0.8985], ["O", 0.0603, 0.2945, 0.8321], ["Ga", 0.8368, 0.1248, 0.7315], ["In", 0.4731, 0.4425, 0.8264], ["Ga", 0.03, 0.2339, 0.7771], ["O", 0.3196, 0.353, 0.841], ["In", 0.8556, 0.3629, 0.9108], ["O", 0.1973, 0.442, 0.6462], ["In", 0.0743, 0.5214, 0.6059], ["O", 0.6827, 0.5637, 0.5457], ["In", 0.2565, 0.9604, 0.7812], ["O", 0.6211, 0.1132, 0.4433], ["O", 0.9669, 0.4454, 0.4678], ["O", 0.8384, 0.3799, 0.9814], ["Ga", 0.0993, 0.2138, 0.5822], ["O", 0.0288, 0.7309, 0.8656], ["O", 0.99, 0.4915, 0.8925], ["O", 0.4769, 0.907, 0.4585], ["O", 0.0663, 0.3651, 0.5668], ["O", 0.6312, 0.4052, 0.794], ["O", 0.176, 0.4847, 0.7319], ["O", 0.2726, 0.8034, 0.8131], ["O", 0.1995, 0.1594, 0.8943], ["O", 0.8896, 0.567, 0.7066], ["O", 0.4892, 0.723, 0.9433], ["O", 0.8848, 0.896, 0.9892], ["O", 0.4833, 0.1825, 0.6361], ["Ga", 0.088, 0.8304, 0.6295], ["O", 0.5007, 0.4813, 0.611], ["O", 0.1669, 0.081, 0.9727], ["O", 0.0277, 0.6808, 0.6386], ["Ga", 0.1742, 0.1002, 0.4928], ["O", 0.8096, 0.324, 0.5527], ["O", 0.0042, 0.1592, 0.6259], ["Ga", 0.1418, 0.2136, 0.9416], ["O", 0.5711, 0.8835, 0.7822], ["O", 0.8394, 0.3939, 0.8416], ["Ga", 0.6105, 0.6408, 0.5013], ["O", 0.3015, 0.0126, 0.5097], ["O", 0.7318, 0.6298, 0.8557], ["O", 0.8663, 0.8859, 0.4399], ["O", 0.1951, 0.2371, 0.4668], ["Ga", 0.3885, 0.7223, 0.8394], ["O", 0.8154, 0.0281, 0.5415], ["O", 0.551, 0.2209, 0.9555], ["O", 0.4072, 0.4276, 0.6843], ["O", 0.9927, 0.984, 0.8775], ["O", 0.3981, 0.0616, 0.7598], ["Ga", 0.6406, 0.335, 0.7411], ["O", 0.7383, 0.3521, 0.6303]]}, "structure_after_r2scan": {"lattice_angstrom": [[11.229, 0.0, 0.0], [0.0, 11.229, 0.0], [0.0, 0.0, 33.094]], "sites_fractional": [["Ge", 0.9798, 0.9715, 0.4219], ["Ge", 0.2605, 0.2692, 0.4224], ["Ge", 0.0195, 0.5097, 0.4249], ["Ge", 0.2362, 0.7326, 0.421], ["Ge", 0.5256, 0.01, 0.4272], ["Ge", 0.7342, 0.2281, 0.424], ["Ge", 0.4792, 0.4716, 0.4249], ["Ge", 0.76, 0.7694, 0.4272], ["Ge", 0.3739, 0.1179, 0.3858], ["Ge", 0.3798, 0.6199, 0.3819], ["Ge", 0.8747, 0.1201, 0.3815], ["Ge", 0.8684, 0.6213, 0.3859], ["Si", 0.128, 0.3774, 0.3799], ["Si", 0.1242, 0.8711, 0.3805], ["Si", 0.6237, 0.3704, 0.3831], ["Si", 0.6318, 0.8798, 0.3816], ["Si", 0.2494, 0.9979, 0.3408], ["Si", 0.25, 0.502, 0.339], ["Si", 0.7507, 0.9987, 0.3387], ["Si", 0.7473, 0.4963, 0.3415], ["Ge", 0.0004, 0.2512, 0.3399], ["Ge", 0.997, 0.7446, 0.3402], ["Ge", 0.4981, 0.2466, 0.3408], ["Ge", 0.5035, 0.7537, 0.3406], ["Ge", 0.1264, 0.1236, 0.2969], ["Ge", 0.3736, 0.3764, 0.2969], ["Ge", 0.1264, 0.6236, 0.2969], ["Ge", 0.3736, 0.8764, 0.2969], ["Ge", 0.6264, 0.1236, 0.2969], ["Ge", 0.8736, 0.3764, 0.2969], ["Ge", 0.6264, 0.6236, 0.2969], ["Ge", 0.8736, 0.8764, 0.2969], ["Ge", 0.0014, 0.9986, 0.2535], ["Ge", 0.2486, 0.2514, 0.2535], ["Ge", 0.0014, 0.4986, 0.2535], ["Ge", 0.2486, 0.7514, 0.2535], ["Ge", 0.5014, 0.9986, 0.2535], ["Ge", 0.7486, 0.2514, 0.2535], ["Ge", 0.5014, 0.4986, 0.2535], ["Ge", 0.7486, 0.7514, 0.2535], ["Ge", 0.3736, 0.1236, 0.2111], ["Ge", 0.3736, 0.6236, 0.2111], ["Ge", 0.8736, 0.1236, 0.2111], ["Ge", 0.8736, 0.6236, 0.2111], ["Si", 0.1264, 0.3764, 0.2111], ["Si", 0.1264, 0.8764, 0.2111], ["Si", 0.6264, 0.3764, 0.2111], ["Si", 0.6264, 0.8764, 0.2111], ["Si", 0.2486, 0.9986, 0.1697], ["Si", 0.2486, 0.4986, 0.1697], ["Si", 0.7486, 0.9986, 0.1697], ["Si", 0.7486, 0.4986, 0.1697], ["Ge", 0.0014, 0.2514, 0.1696], ["Ge", 0.0014, 0.7514, 0.1696], ["Ge", 0.5014, 0.2514, 0.1696], ["Ge", 0.5014, 0.7514, 0.1696], ["Ge", 0.1264, 0.1236, 0.1272], ["Ge", 0.3736, 0.3764, 0.1272], ["Ge", 0.1264, 0.6236, 0.1272], ["Ge", 0.3736, 0.8764, 0.1272], ["Ge", 0.6264, 0.1236, 0.1272], ["Ge", 0.8736, 0.3764, 0.1272], ["Ge", 0.6264, 0.6236, 0.1272], ["Ge", 0.8736, 0.8764, 0.1272], ["Ge", 0.002, 0.9997, 0.0836], ["Ge", 0.2433, 0.2553, 0.0827], ["Ge", 0.0017, 0.5027, 0.0817], ["Ge", 0.2538, 0.748, 0.0835], ["Ge", 0.4998, 0.0009, 0.0818], ["Ge", 0.7426, 0.2552, 0.0842], ["Ge", 0.4993, 0.5021, 0.0834], ["Ge", 0.7483, 0.7496, 0.0817], ["Ge", 0.3717, 0.1326, 0.0406], ["Ge", 0.3534, 0.602, 0.0391], ["Ge", 0.8642, 0.1229, 0.0434], ["Ge", 0.867, 0.6152, 0.0367], ["Si", 0.1242, 0.3821, 0.0368], ["Si", 0.1368, 0.8803, 0.0425], ["Si", 0.6323, 0.3887, 0.0409], ["Si", 0.6193, 0.8704, 0.0377], ["Si", 0.257, 0.0011, 0.0003], ["Si", 0.2547, 0.4362, 0.9815], ["Si", 0.7662, 0.9802, 0.0025], ["Si", 0.7429, 0.5005, 0.9893], ["Ge", 0.9541, 0.2764, 0.0019], ["Ge", 0.9883, 0.7698, 0.0041], ["Ge", 0.4913, 0.2784, 0.0013], ["Ge", 0.5169, 0.7034, 0.0012], ["O", 0.0414, 0.0136, 0.4695], ["O", 0.3621, 0.3841, 0.766], ["O", 0.001, 0.7493, 0.9482], ["In", 0.4898, 0.6827, 0.7495], ["In", 0.7391, 0.2174, 0.8249], ["O", 0.2897, 0.6369, 0.8814], ["O", 0.2073, 0.2044, 0.6853], ["O", 0.029, 0.8796, 0.7893], ["Ga", 0.7658, 0.6259, 0.5775], ["O", 0.9725, 0.3531, 0.7451], ["In", 0.3344, 0.2182, 0.7351], ["In", 0.8475, 0.718, 0.6732], ["O", 0.7158, 0.8397, 0.6514], ["O", 0.1931, 0.9433, 0.6339], ["In", 0.3332, 0.3024, 0.6339], ["O", 0.7073, 0.7127, 0.4726], ["Ga", 0.9819, 0.4327, 0.8358], ["In", 0.7957, 0.9314, 0.5976], ["O", 0.7406, 0.7659, 0.9139], ["Ga", 0.3845, 0.5709, 0.9223], ["O", 0.9154, 0.5506, 0.7966], ["O", 0.2279, 0.8754, 0.9012], ["O", 0.9853, 0.7661, 0.5026], ["In", 0.2739, 0.009, 0.575], ["O", 0.5949, 0.0953, 0.8155], ["O", 0.1337, 0.5036, 0.8137], ["O", 0.2514, 0.5658, 0.9554], ["O", 0.0561, 0.6816, 0.7439], ["In", 0.9666, 0.9291, 0.5243], ["In", 0.9054, 0.399, 0.5213], ["O", 0.3265, 0.71, 0.7222], ["O", 0.693, 0.0777, 0.6138], ["O", 0.9712, 0.882, 0.5889], ["O", 0.6834, 0.9975, 0.7369], ["O", 0.2742, 0.835, 0.5528], ["In", 0.0802, 0.0514, 0.6751], ["In", 0.4115, 0.8834, 0.9204], ["In", 0.8611, 0.6238, 0.8953], ["O", 0.5316, 0.6362, 0.6849], ["Ga", 0.2032, 0.4122, 0.7747], ["O", 0.7658, 0.1516, 0.682], ["O", 0.6343, 0.6044, 0.9897], ["In", 0.1427, 0.7035, 0.9104], ["Ga", 0.9746, 0.529, 0.7428], ["O", 0.4347, 0.6015, 0.8043], ["Ga", 0.5382, 0.0396, 0.7654], ["O", 0.1843, 0.5841, 0.5586], ["O", 0.5241, 0.5164, 0.4725], ["O", 0.4816, 0.9689, 0.5725], ["O", 0.3574, 0.9227, 0.9774], ["O", 0.0898, 0.0782, 0.5442], ["O", 0.2611, 0.7637, 0.4732], ["O", 0.486, 0.9038, 0.6774], ["O", 0.8892, 0.1071, 0.8012], ["In", 0.7182, 0.1612, 0.514], ["O", 0.1782, 0.2411, 0.7733], ["Ga", 0.6332, 0.1187, 0.9252], ["O", 0.6681, 0.6693, 0.7649], ["O", 0.2006, 0.3443, 0.949], ["O", 0.7586, 0.5097, 0.9376], ["O", 0.9788, 0.1095, 0.7279], ["O", 0.5042, 0.5252, 0.8891], ["In", 0.6025, 0.9252, 0.8432], ["O", 0.9899, 0.8745, 0.6746], ["O", 0.1324, 0.6189, 0.4375], ["In", 0.8683, 0.8928, 0.9247], ["O", 0.9221, 0.3625, 0.6525], ["In", 0.114, 0.6486, 0.5041], ["Ga", 0.5513, 0.8202, 0.5652], ["In", 0.6229, 0.3799, 0.5736], ["O", 0.7428, 0.0213, 0.9547], ["O", 0.239, 0.7109, 0.6425], ["Ga", 0.7167, 0.8325, 0.7653], ["Ga", 0.5667, 0.7699, 0.6548], ["O", 0.7443, 0.5913, 0.6328], ["O", 0.7356, 0.2003, 0.8914], ["O", 0.168, 0.9258, 0.721], ["Ga", 0.3615, 0.8672, 0.5012], ["O", 0.7123, 0.7842, 0.5681], ["Ga", 0.1387, 0.9934, 0.878], ["In", 0.3045, 0.8549, 0.6811], ["O", 0.1805, 0.0513, 0.8271], ["O", 0.845, 0.8138, 0.7314], ["O", 0.5613, 0.2151, 0.5474], ["In", 0.0704, 0.3375, 0.6882], ["Ga", 0.0105, 0.8379, 0.732], ["Ga", 0.6028, 0.6649, 0.8949], ["O", 0.2386, 0.1862, 0.5957], ["In", 0.7289, 0.5287, 0.8035], ["O", 0.5239, 0.1876, 0.727], ["O", 0.9031, 0.5522, 0.5606], ["O", 0.4929, 0.7852, 0.8671], ["O", 0.6437, 0.4213, 0.6989], ["Ga", 0.8272, 0.2214, 0.6354], ["O", 0.8025, 0.2734, 0.4698], ["Ga", 0.5224, 0.4784, 0.6651], ["In", 0.3189, 0.6834, 0.5842], ["O", 0.3985, 0.4029, 0.9828], ["Ga", 0.7837, 0.4538, 0.6644], ["O", 0.4859, 0.7326, 0.6075], ["O", 0.7717, 0.8822, 0.8182], ["Ga", 0.5451, 0.1117, 0.5892], ["In", 0.0798, 0.6889, 0.8074], ["In", 0.2572, 0.5666, 0.685], ["In", 0.5986, 0.0663, 0.6745], ["Ga", 0.1945, 0.2193, 0.8404], ["O", 0.3713, 0.3667, 0.4409], ["Ga", 0.9192, 0.9573, 0.8217], ["O", 0.4786, 0.742, 0.5231], ["O", 0.7515, 0.2416, 0.7606], ["O", 0.9715, 0.2298, 0.9489], ["O", 0.5473, 0.9987, 0.8996], ["O", 0.038, 0.2774, 0.8305], ["Ga", 0.8121, 0.1105, 0.7334], ["In", 0.4391, 0.4239, 0.8248], ["Ga", 0.0074, 0.2158, 0.7758], ["O", 0.3197, 0.3143, 0.8503], ["In", 0.8423, 0.3448, 0.9142], ["O", 0.1742, 0.4355, 0.6414], ["In", 0.0486, 0.5093, 0.5995], ["O", 0.6504, 0.5498, 0.5458], ["In", 0.2295, 0.943, 0.7804], ["O", 0.6325, 0.1204, 0.4501], ["O", 0.0031, 0.488, 0.4784], ["O", 0.8341, 0.3705, 0.9844], ["Ga", 0.0755, 0.1999, 0.5826], ["O", 0.011, 0.7079, 0.8659], ["O", 0.97, 0.4709, 0.8913], ["O", 0.4808, 0.9133, 0.465], ["O", 0.0397, 0.3465, 0.5638], ["O", 0.6007, 0.3927, 0.7929], ["O", 0.1457, 0.4773, 0.7254], ["O", 0.2484, 0.7852, 0.8122], ["O", 0.1683, 0.1475, 0.8928], ["O", 0.8625, 0.5526, 0.7033], ["O", 0.4788, 0.7103, 0.943], ["O", 0.8789, 0.8891, 0.9902], ["O", 0.4684, 0.1582, 0.6364], ["Ga", 0.07, 0.8119, 0.628], ["O", 0.4774, 0.4307, 0.6126], ["O", 0.1605, 0.0722, 0.9734], ["O", 0.9983, 0.6638, 0.6348], ["Ga", 0.1664, 0.0984, 0.4931], ["O", 0.7836, 0.2999, 0.5505], ["O", 0.9781, 0.1428, 0.6258], ["Ga", 0.1337, 0.2031, 0.942], ["O", 0.5452, 0.8683, 0.7814], ["O", 0.8135, 0.3798, 0.8411], ["Ga", 0.5917, 0.6352, 0.5002], ["O", 0.3029, 0.0257, 0.5095], ["O", 0.713, 0.619, 0.8565], ["O", 0.8581, 0.8884, 0.4415], ["O", 0.1764, 0.2347, 0.4656], ["Ga", 0.3674, 0.7076, 0.8386], ["O", 0.8061, 0.015, 0.5376], ["O", 0.548, 0.2151, 0.9567], ["O", 0.379, 0.4173, 0.6847], ["O", 0.9709, 0.963, 0.8769], ["O", 0.3722, 0.0444, 0.7588], ["Ga", 0.6205, 0.3187, 0.7413], ["O", 0.7119, 0.3382, 0.6276]]}, "definitions": "The barrier for holes is the channel's valence edge less the insulator's, and that for electrons is the insulator's conduction edge less the channel's. By our own rule, the glass's valence edge passes over one filled level for every 20 anions, which in oxides usually puts it 0.2 to 0.7 eV under the highest, and with nitrogen can put it further. Its conduction edge passes over up to as many empty levels that are spread over fewer than ten atoms.", "notes_on_the_results": {"why_null": "Most of this design's stacks have no gap, so charge can cross their interfaces and pin the line-up. The mean barriers are left null, as are those of each stack with no gap."}, "run_times": ["r²SCAN and HSE06 on the channel's crystal in our DFT code (8 atoms): 227 s on 16 vCPUs (AMD EPYC).", "melt, quench and vibrations of the glass with PET-MAD, 6 runs (120 atoms): 2,327 to 3,367 s each on 4 vCPUs (AMD EPYC).", "r²SCAN relaxation of the glass in our DFT code, 6 runs (120 atoms): 232 to 1,152 s each on 16 vCPUs (Intel Xeon).", "levels of the glass in our DFT code, once with HSE06 and twice with dielectric-dependent PBE0, 6 runs (120 atoms): 432 to 742 s each on 16 vCPUs (AMD EPYC, Intel Xeon).", "melt and quench of the insulator on the channel with PET-MAD, 10 runs (249 atoms): 565 to 1,381 s each on 16 vCPUs (AMD EPYC, Intel Xeon).", "r²SCAN relaxation of the stack in our DFT code, 10 runs (249 atoms): 275 to 1,226 s each on 16 vCPUs (AMD EPYC, Intel Xeon)."]}